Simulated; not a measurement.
{"property": "XPS core-level shifts at a defect", "host": "germanium", "formula": "Ge", "space_group": "Fd-3m", "defect": "B on a site of Ge next to Si on a site of Ge", "symbol": "B_Ge–Si_Ge(-1)", "charge": -1, "series": ["Core-level shifts of B in germanium", "Core-level shifts of Si in germanium", "Core-level shifts of the host's atoms around a guest on a site of Ge next to Si on a site of Ge in germanium"], "method": "Every value is calculated by DFT, and not measured, in the plane-wave PAW program VASP 6.6.1. The cell has 216 sites, on the measured lattice (at 298 K, doi:10.1107/S0021889875010965), with one mean-value k-point, a cutoff of 410 eV, a finer grid for the density than usual and the PAW files B_GW, Ge_GW and Si_GW. The Ge that gets a hole has Ge_d_GW instead, whose d shell is in the valence, both with the hole and without, but not in the relaxation or the table of atoms. The start is the lowest state of this charge in an earlier search of many sites, shapes and spins, in r²SCAN and HSE06. Its relaxation is in the meta-GGA r²SCAN, as a closed shell. That state's bonds, charges and core levels are used to choose at most three atoms, within 5.5 Å of the defect. On that structure, r²SCAN, the screened hybrid HSE06 and the GGA PBEsol give each one's binding energy as the difference of two total energies (ΔSCF), without and with a whole core hole. Its electron leaves the cell, the valence electrons relax, and the atoms and the other core electrons are held. The hole has no spin, and there is no spin–orbit coupling. Such an energy holds a constant of the PAW file, so only its shift is given, from a reference in the same supercell. Our own code aligns each cell with the perfect one by its far atoms' core levels, and takes out the potential of a charged defect's images, as Kumagai and Oba's point charges (Phys. Rev. B 89, 195205) in the crystal's calculated static permittivity. Bader charges are from critic2, with the smooth valence density summed in the whole density's basins, so they can differ from all-electron ones. The warm-ups start from neutral atoms' density, which in a charged cell draws a harmless warning from VASP's mixer (BRMIX).", "definitions": "A positive shift is to a higher binding energy. It's that between two peaks of one sample, with one Fermi level, in the limit of few defects. A defect that moves the Fermi level also moves all the peaks together, which isn't counted. A charged defect's own potential is counted, with no screening by free carriers or by a nearby defect of the other sign. The initial-state part is from the Kohn–Sham core level in the ground state, and the screening part is the rest, which is negative where the electrons screen the hole better than at the reference. The final state is the one that an SCF with a closed shell reached, and there are no satellites, widths or intensities. Few atoms lie beside a dilute defect, so a shift doesn't show that its peak could be seen. A small v is a vacancy.", "lab_check": "This method missed its lab check, whose mark was a mean miss of 25%. On 36 shifts of a host's atom with one or two known bonds changed, r²SCAN's mean miss was 0.63 eV, or 56% of the measured shifts' mean size (59% in HSE06 and 52% in PBEsol). Of the 34 that were measured at 0.3 eV or more, it gave 33 the right sign and 1 almost no shift, but it gave the smaller shift of Si–H in silicon the wrong sign. All are lines of O, C, Si, Ge or As, so no metal's line was checked, and none was measured at a lone defect in a bulk crystal. They are of the same bond at a surface, at an interface or in a film, where its strain, screening and charge differ. Our shift was too large in 13 of the 14 where our defect was charged (mostly O–H), and too small in 15 of the 22 where it was neutral. On 6 shifts between two forms of a guest, mostly in heavily doped or implanted samples, r²SCAN's mean miss was 2.55 eV (89%), with every sign right. Most of that miss is from two shifts in SiO₂ between forms of opposite charge, which it made about 2.5 times too large.", "known_error": "In our tests in r²SCAN, a cell about twice as large moved 35 shifts at 16 charged defects by a mean 0.02 eV (1.5% of their mean size) and at most 0.08, and 12 shifts at 6 neutral ones by a mean 0.04 eV (6%) and at most 0.15, at a deep defect in silicon. A cutoff of 600 eV with harder PAW files for the light elements moved 20 shifts by a mean 0.01 eV (0.7%). Like atoms' core levels in the perfect cells differ by up to 0.04 eV, and mostly by under 0.01, so a shift of under 0.1 eV means little. Searching 61 defects again, with three times the random moves, found a lower state at 7 of their 183 stable charges (4%).", "notes": ["With one k-point, atoms that should be alike beside a deep defect in silicon can differ in their places and shifts, and the most shifted of them is the one given. This host's narrow gap probably gives it the same error.", "In our test on one pair of gas molecules, the frozen core of this PAW file for B made the B 1s shift 7% larger than all-electron ΔSCF's in PySCF.", "In our tests on a few gas molecules, the frozen core of this PAW file for Si made Si 2p shifts about 10% larger than all-electron ΔSCF's in PySCF with bonds to F or Cl, and about 20% with bonds to O."], "lines": [{"line": "B 1s", "atom": "B1", "which": "the defect's own B", "neighbours_in_r²SCAN": "1 Si at 2.08 Å and 3 Ge at 2.15 to 2.16 Å", "against": "the line of B_Ge(-1) in the same crystal", "shift_eV": {"r²SCAN": -0.09, "HSE06": -0.09, "PBEsol": -0.09}, "agreement_between_methods": "The three methods agree that it's within 0.1 eV of zero. They span 0.00 eV.", "parts_in_r²SCAN_eV": {"initial_state": -0.14, "screening": 0.05}, "alignment_and_images_included_in_r²SCAN_eV": 0.01, "reference_sites_in_r²SCAN": [{"neighbours": "4 Ge at 2.14 to 2.15 Å", "Bader_charge_e": -0.29}]}, {"line": "Si 2p", "atom": "Si2", "which": "the defect's own Si", "neighbours_in_r²SCAN": "1 B at 2.08 Å and 3 Ge at 2.44 Å", "against": "the line of Si_Ge(0) in the same crystal", "shift_eV": {"r²SCAN": -0.22, "HSE06": -0.22, "PBEsol": -0.2}, "agreement_between_methods": "The three methods agree on the sign. They span 0.02 eV, or 9% of their mean size.", "parts_in_r²SCAN_eV": {"initial_state": -0.27, "screening": 0.05}, "alignment_and_images_included_in_r²SCAN_eV": -0.17, "reference_sites_in_r²SCAN": [{"neighbours": "4 Ge at 2.41 Å", "Bader_charge_e": 0.35}]}, {"line": "Ge 2p", "atom": "Ge8", "which": "the Ge whose bonds the defect changes most, or one of several such, which is on or near a site of its own, 2.4 Å from the nearest part of the defect", "neighbours_in_r²SCAN": "1 Si at 2.44 Å and 3 Ge at 2.45 to 2.47 Å", "against": "the line of Ge in the perfect crystal", "shift_eV": {"r²SCAN": -0.24, "HSE06": -0.24, "PBEsol": -0.22}, "agreement_between_methods": "The three methods agree on the sign. They span 0.02 eV, or 9% of their mean size.", "parts_in_r²SCAN_eV": {"initial_state": -0.25, "screening": 0.01}, "alignment_and_images_included_in_r²SCAN_eV": -0.16, "reference_sites_in_r²SCAN": [{"neighbours": "4 Ge at 2.45 Å", "Bader_charge_e": 0.0}]}], "structure_in_r²SCAN": {"shape": "One B lies on a 4-fold site of Ge, with 1 Si at 2.08 Å and 3 Ge at 2.15 to 2.16 Å. One Si lies 0.31 Å from a 4-fold site of Ge, with 1 B at 2.08 Å and 3 Ge at 2.44 Å. Those two atoms are 2.08 Å apart.", "largest_force_eV_per_Å": 0.03, "triplet_above_the_closed_shell_at_this_structure_and_k_point_eV": 0.68, "nearest_and_most_shifted_atoms": {"columns": "atom, x, y and z (Å from the defect's middle), and initial-state shift (eV; B 1s, Ge 2p and Si 2p) from its own site in the perfect crystal, or for one of the defect's own atoms from its reference. The initial-state shifts of Ge are rough here, with the d shell frozen, which has moved them by up to 0.6 eV, or more than their size", "rows": ["B1 -0.596 -0.597 -0.604 -0.14", "Si2 0.597 0.597 0.605 -0.27", "Ge3 -1.865 0.605 -1.858 -0.23", "Ge4 0.605 -1.865 -1.858 -0.23", "Ge5 -1.859 -1.859 0.605 -0.23", "Ge6 -0.603 2.102 2.103 -0.23", "Ge7 2.102 -0.603 2.103 -0.23", "Ge8 2.101 2.101 -0.596 -0.24", "Ge9 2.130 -0.655 -3.401 -0.23", "Ge10 -0.655 2.131 -3.401 -0.23", "Ge11 2.130 -3.402 -0.650 -0.22", "Ge12 -3.402 2.131 -0.650 -0.22", "Ge13 -0.650 -3.400 2.130 -0.23", "Ge14 -3.400 -0.650 2.130 -0.23", "Ge15 -3.391 -0.619 -3.391 -0.20", "Ge16 -0.619 -3.392 -3.392 -0.20"]}, "references": {"B_Ge(-1)": "One B lies on a 4-fold site of Ge, with 4 Ge at 2.14 to 2.15 Å.", "Si_Ge(0)": "One Si lies on a 4-fold site of Ge, with 4 Ge at 2.41 Å."}, "primitive_cell_Å": ["0.0000 2.8289 -2.8289", "-2.8285 -2.8288 0.0000", "0.0000 2.8289 2.8289"], "supercell_matrix": [[3, 6, 3], [3, 0, 3], [3, 0, -3]], "nearest_image_Å": 17}, "run_times": ["r²SCAN relaxation in VASP, with core levels and a triplet's single point, 3 runs (216 atoms): 640 to 1,087 s each on 16 vCPUs (AMD EPYC, Intel Xeon).", "r²SCAN relaxation of the perfect cell in VASP, with core levels (216 atoms): 403 s on 16 vCPUs (AMD EPYC).", "r²SCAN single point in VASP, and its Bader charges in critic2, 4 runs (216 atoms): 897 to 1,095 s each on 16 vCPUs (AMD EPYC).", "r²SCAN single points without a core hole and with each, in VASP, from a semilocal warm-up, 5 runs (216 atoms): 751 to 1,411 s each on 16 vCPUs (AMD EPYC).", "HSE06 single point without a core hole, in VASP, from a semilocal warm-up, 6 runs (216 atoms): 1,335 to 3,176 s each on 16 vCPUs (AMD EPYC, Intel Xeon).", "HSE06 single point with a core hole, in VASP, from a semilocal warm-up, 6 runs (216 atoms): 1,423 to 2,732 s each on 16 vCPUs (AMD EPYC).", "PBEsol single points without a core hole and with each, in VASP, from a semilocal warm-up, 5 runs (216 atoms): 281 to 779 s each on 16 vCPUs (AMD EPYC, Intel Xeon).", "PBEsol single point without a core hole, in VASP, from a semilocal warm-up (216 atoms): 180 s on 16 vCPUs (AMD EPYC)."]}